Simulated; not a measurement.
{"formula": "Sr2Cu7", "space_group": "R-3m", "property": "electric field gradients and quadrupole couplings", "method": {"name": "r²SCAN", "program": "dft", "known_error": "In our tests on 74 crystals, 83 quadrupole couplings of various elements lay typically 10% from the measured ones, and within 25% four times in five, though small ones can be far off."}, "notes": ["The gradients are for atoms at rest. Vzz is the tensor's principal value of largest size. A coupling is the size of eQVzz/h, for the isotope's tabulated quadrupole moment Q (Stone, IAEA, INDC(NDS)-0833, 2021). A site's number counts its element's sites in the structure's order."], "caution": "Some of these results are doubtful; see the notes after them.", "structure": {"cell": {"a": 5.31, "c": 37.046}, "sites": [["Sr", "6c", 0, 0, 0.3512], ["Sr", "6c", 0, 0, 0.449], ["Cu", "3a", 0, 0, 0], ["Cu", "6c", 0, 0, 0.114], ["Cu", "6c", 0, 0, 0.2208], ["Cu", "9d", 0.5, 0, 0.5], ["Cu", "18h", 0.163, 0.837, 0.9398]], "relaxed_in": "r²SCAN", "starting_structure": "a guess, made by putting other elements into a known structure and scaling its cell"}, "values": {"sites": {"Sr1": {"Vzz_1e21_V_per_m2": -0.32, "asymmetry": 0.0, "isotope": "87Sr", "quadrupole_coupling_size_MHz": 2.37, "highest_NQR_line_MHz": 0.395}, "Sr2": {"Vzz_1e21_V_per_m2": 8.69, "asymmetry": 0.0, "isotope": "87Sr", "quadrupole_coupling_size_MHz": 64.1, "highest_NQR_line_MHz": 10.7}, "Cu1": {"Vzz_1e21_V_per_m2": -4.71, "asymmetry": 0.0, "Vzz_axis": "along c", "isotope": "63Cu", "quadrupole_coupling_size_MHz": 25.1, "highest_NQR_line_MHz": 12.5}, "Cu2": {"Vzz_1e21_V_per_m2": -3.14, "asymmetry": 0.0, "Vzz_axis": "along c", "isotope": "63Cu", "quadrupole_coupling_size_MHz": 16.7, "highest_NQR_line_MHz": 8.35}, "Cu3": {"Vzz_1e21_V_per_m2": -2.67, "asymmetry": 0.0, "Vzz_axis": "along c", "isotope": "63Cu", "quadrupole_coupling_size_MHz": 14.2, "highest_NQR_line_MHz": 7.09}, "Cu4": {"Vzz_1e21_V_per_m2": 5.16, "asymmetry": 0.57, "Vzz_axis": "at right angles to c", "isotope": "63Cu", "quadrupole_coupling_size_MHz": 27.4, "highest_NQR_line_MHz": 14.4}, "Cu5": {"Vzz_1e21_V_per_m2": 4.12, "asymmetry": 0.98, "isotope": "63Cu", "quadrupole_coupling_size_MHz": 21.9, "highest_NQR_line_MHz": 12.6}}}, "ground_state": {"method": "r²SCAN", "program": "dft", "energy_above_hull_meV_per_atom": 56, "magnetic_order": "none"}, "notes_on_the_results": {"notes": ["By Löwdin's projections, Cu1's d orbitals hold 9.76 electrons, and dxy + dx²−y² − (dxz + dyz)/2 − dz² is +0.01, with z along the axis of Vzz; Cu4's d orbitals hold 9.78 electrons, and dxy + dx²−y² − (dxz + dyz)/2 − dz² is −0.01, with z along the axis of Vzz; Cu5's d orbitals hold 9.77 electrons, and dxy + dx²−y² − (dxz + dyz)/2 − dz² is 0.00, with z along the axis of Vzz. These counts move charge from anions to cations, so they compare only between sites with like neighbours, and to about 0.03 electron. A positive imbalance makes Vzz more positive, but uneven p orbitals, which aren't counted, often outweigh it.", "At Sr1 and Sr2, a coarser mesh of k-points may change the gradient by up to a quarter, or by 0.04 × 10²¹ V/m² where it is small.", "Where the asymmetry is near 1, Vzz's sign and axis say little."]}, "run_times": {"this_property": ["r²SCAN single point with electric field gradients, 2 runs (18 atoms): 11 s (392 k-points) and 51 s (722 k-points) on 16 vCPUs.", "r²SCAN single point (18 atoms, 392 k-points): 47 s on 16 vCPUs (Intel Xeon).", "Together these used 29 vCPU-minutes."]}}